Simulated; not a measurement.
{"formula": "Cs2TeI4Br2", "space_group": "I4/mmm", "property": "orbital make-up of the electronic states", "method": {"name": "r²SCAN+rVV10, with Löwdin's projections of the states", "program": "our DFT code", "known_error": "In our tests on 61 crystals, our DFT code and VASP agreed within 0.05 eV on a centre and 1 point on a share nine times in ten, but another choice of orbitals often changes a share by 10 to 60% of itself, and typically moves a centre by 0.1 eV, or by 0.3 for an early metal's d and 0.7 for a metal's p."}, "notes": ["Our DFT code projects the states on free atoms' orbitals, made orthogonal by Löwdin's method, and our own script averages over energy, so counts and shares are approximate.", "A shell's centre is the mean energy of the middle 80% of its filled states, over all its element's atoms, and its marks are the means around their 10% and 90% points. Its count includes its share of the bonds, so a formally empty shell has one too.", "Energies are from the valence-band top, and states are counted down to −17 eV. A shell may have gaps between its marks, so its centre is a mean and needn't be a level. Weight in a distant band can pull a mark far out, and the centre too.", "The shares of the highest filled and the lowest empty state are means over any states that are degenerate with them. Those within 0.3 eV can differ, since a flatter band nearby can outweigh that state.", "The rest of the states lies in shells that aren't named, such as most elements' outer s, or in no orbital, as between the atoms. Most metals' empty p shells aren't projected on, so their neighbours' counts and shares take in part of that weight.", "The empty d shell of Cs isn't projected on, so the other atoms' shares take in part of that weight.", "These states are calculated without spin–orbit coupling, which would split Br 4p, Cs 5p, I 5p and Te 5p.", "The remaining notes are on the crystal's structure and ground state.", "The gap of a halide in r²SCAN+rVV10 is typically 25 to 35% too narrow, by our tests.", "With spin–orbit coupling a gap in r²SCAN+rVV10 is usually too narrow, so it needn't be nearer the real one than the gap without."], "structure": {"cell": {"a": 8.169, "c": 11.219}, "sites": [["Cs", "4d", 0, 0.5, 0.25], ["Te", "2a", 0, 0, 0], ["I", "8h", 0.2547, 0.2547, 0], ["Br", "4e", 0, 0, 0.2426]], "relaxed_in": "r²SCAN+rVV10", "starting_structure": "a calculated one from the Open Quantum Materials Database"}, "values": {"filled_shells": {"Cs 5p": {"electrons_per_atom": 6.0, "centre_eV": -7.38, "lower_mark_eV": -7.4, "upper_mark_eV": -7.3}, "Te 5s": {"electrons_per_atom": 2.0, "centre_eV": -11.18, "lower_mark_eV": -14.7, "upper_mark_eV": -3.1}, "Te 5p": {"electrons_per_atom": 3.1, "centre_eV": null, "lower_mark_eV": null, "upper_mark_eV": -3.5}, "I 5p": {"electrons_per_atom": 5.4, "centre_eV": -1.32, "lower_mark_eV": -3.3, "upper_mark_eV": -0.4}, "Br 4p": {"electrons_per_atom": 5.5, "centre_eV": -1.82, "lower_mark_eV": -3.8, "upper_mark_eV": -0.7}}, "shares_within_0.3_eV_of_the_valence_band_top_percent": {"I 5p": 81, "Br 4p": 10, "Te 5s": 7, "the rest": 1}, "shares_within_0.3_eV_of_the_conduction_band_bottom_percent": {"Te 5p": 49, "I 5p": 36, "Br 4p": 7, "the rest": 8}, "shares_of_the_highest_filled_state_percent": {"I 5p": 76, "Te 5s": 12, "Br 4p": 12, "the rest": 1}, "shares_of_the_lowest_empty_state_percent": {"Te 5p": 52, "I 5p": 33, "Br 4p": 7, "the rest": 8}}, "ground_state": {"method": "r²SCAN+rVV10", "program": "our DFT code", "energy_above_hull_meV_per_atom": 8, "magnetic_order": "none"}, "notes_on_the_results": {"notes": ["Part of Te 5p lies far down, among the s bands, which pull its lower mark down to −10.0 eV, and can pull its centre too, which comes out at −4.61 eV, so neither is given as a value.", "The highest energy at which Cs 5p holds most of the states is −7.26 eV, and the next band begins 2.50 eV above that.", "The remaining notes are on the crystal's structure and ground state.", "The crystal's relaxation began in space group I4/m with 9 atoms in the primitive cell, and ended within 0.03 Å of the higher symmetry of space group I4/mmm."]}, "run_times": {"this_property": ["Our DFT code, r²SCAN+rVV10 single point with density of states (9 atoms, 5×5×5 k-mesh, 10×10×10 k-mesh for the density of states): 40 s on 16 vCPUs (Intel Xeon)."]}}